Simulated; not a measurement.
{"formula": "MnP3O9", "space_group": "Cc", "property": "refractive index and optical absorption", "method": {"name": "r²SCAN+U by independent particles, moved to HSE06's gap, without excitons, local fields, phonons or spin–orbit coupling", "program": "dft", "known_error": "We have no test on magnets, and in our tests on 54 other crystals with direct gaps over 1.2 eV, it missed the refractive index measured below the gap by 3% on average."}, "notes": ["The onsets share the error of HSE06's gap. In our tests on 44 magnetic insulators of 3d metals, HSE06 missed the measured gap, mostly an edge of absorption, by 0.7 eV on average, and was usually too wide.", "Coordinates of k are in the reciprocal axes of the conventional cell.", "The remaining notes are on the crystal's structure and ground state.", "In our tests on oxides, the gap in r²SCAN with a U missed measured ones by 0.5 eV on average, and was about as often too wide as too narrow.", "r²SCAN+U can choose the wrong magnetic order, or give one to a crystal that really has none."], "caution": "Some of these results are doubtful; see the notes after them.", "structure": {"cell": {"a": 13.021, "b": 6.525, "c": 9.362, "beta": 125.07}, "sites": [["Mn", "4a", 0, 0.2377, 0], ["P", "4a", 0.1402, 0.4028, 0.8252], ["P", "4a", 0.2551, 0.0463, 0.7606], ["P", "4a", 0.3551, 0.3926, 0.6656], ["O", "4a", 0.0373, 0.3386, 0.8432], ["O", "4a", 0.099, 0.498, 0.1584], ["O", "4a", 0.139, 0.0408, 0.1029], ["O", "4a", 0.2259, 0.2084, 0.8601], ["O", "4a", 0.2331, 0.4493, 0.481], ["O", "4a", 0.3221, 0.1676, 0.6895], ["O", "4a", 0.347, 0.096, 0.3997], ["O", "4a", 0.3733, 0.4734, 0.3051], ["O", "4a", 0.4662, 0.3747, 0.6558]], "relaxed_in": "r²SCAN+U (U = 1.7 eV on Mn)", "starting_structure": "a calculated one from the Alexandria database"}, "values": {"refractive_index_at_long_wavelengths": 1.66, "electronic_permittivity": 2.77, "refractive_index_at_589_nm": 1.69, "refractive_index_at_589_nm_by_polarisation": {"at 58° from a": 1.65, "along b": 1.65, "at 23° from c": 1.78}, "birefringence_at_long_wavelengths": 0.107, "birefringence_at_589_nm": 0.132, "abbe_number": 27, "onset_of_direct_absorption_at_1_per_μm_eV": 3.32, "onset_above_band_gap_eV": 0.09, "onset_of_direct_absorption_at_10_per_μm_eV": 4.29, "direct_absorption_at_589_nm_per_μm": 0, "efficiency_of_an_ideal_solar_cell_0.5_μm_thick_by_direct_absorption_percent": 1.3}, "ground_state": {"method": "r²SCAN+U", "program": "dft", "energy_above_hull_meV_per_atom": 14, "magnetic_order": "ferromagnetic", "kind_of_order_is_decided_in_this_method": false}, "notes_on_the_results": {"notes": ["Every transition is moved up by 1.65 eV, which makes the least direct gap 3.30 eV, as in HSE06. The band gap in HSE06 is 3.23 eV, and without phonons nothing is absorbed between the two.", "The transition across r²SCAN+U's least direct gap, at a point near k = (0.1, 0.46, −0.04), is forbidden or nearly so: its Kane energy 2|p|²/m is under 0.01 eV. No transition at that point up to 3.0 eV higher has a mean Kane energy of 1 eV.", "The polarisations' onsets lie close together: their spread, from where one reaches 1 per μm to where all do, is 0.03 eV.", "Up to 10 eV, the mean ε₂, smoothed by 0.1 eV, has peaks of 0.36 at 3.5 eV, 1.5 at 4.4 eV and 1.4 at 7.1 eV.", "The shift exceeds the gap that it corrects, so the strength of the absorption near the edge is uncertain. Where that absorption is strong, the index is uncertain too, even at long wavelengths. In a magnet one shift for all transitions is crude, and those within an ion's own shell, which colour many such crystals, are missing.", "The remaining notes are on the crystal's structure and ground state.", "The crystal lies 14 meV per atom above another structure of this formula, one from the Materials Project in space group Pccn.", "The magnetic order is undecided, since the lowest states are too close to rank with confidence.", "The gap depends on the order: in r²SCAN+U and on the same k-points, another state, with opposed spins and no net moment, has a gap that is 0.11 eV wider."]}, "run_times": {"this_property": ["HSE06 single point with band energies (26 atoms, 30 k-points, bands at 6 k-points, spin-polarised): 3.4 min on 16 vCPUs (Intel Xeon).", "r²SCAN+U single point with independent-particle optics (26 atoms, 120 k-points, 60-point k-mesh for the optics, 171 bands, k·p interpolation between the k-points, spin-polarised): 46 s on 16 vCPUs (AMD EPYC).", "r²SCAN+U single point with independent-particle optics (26 atoms, 120 k-points, 1 k-point for the optics, 46 empty bands, spin-polarised): 2.0 min on 16 vCPUs (Intel Xeon).", "Together these used 98 vCPU-minutes."]}}